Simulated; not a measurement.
{"formula": "Ag2GeTe2Se", "space_group": "Cmc2_1", "property": "spin–orbit splittings at the band edges", "method": {"name": "r²SCAN with spin–orbit coupling", "program": "dft", "known_error": "In our tests on 11 semiconductors with no atom heavier than tellurium, r²SCAN's split-off energies were typically 5% under the measured ones (in Carrier and Wei, arXiv:cond-mat/0403409), while its gaps are usually too narrow, and its spin splittings have had only one test against measurement (Sakano et al., arXiv:1205.3005)."}, "notes": ["The bands, and so the gap, were made self-consistent with spin–orbit coupling, with no atom moved.", "Coordinates of k are in the reciprocal axes of the conventional cell.", "The remaining notes are on the crystal's structure and ground state.", "The ground state's two gaps alone don't show whether spin–orbit coupling has inverted the bands.", "r²SCAN+rVV10 puts Cu's and Ag's filled d levels too high, so such a compound's gap is typically 0.6 to 1.1 eV too narrow, and can close."], "caution": "Some of these results are doubtful; see the notes after them.", "values": {"r²SCAN_gap_without_the_coupling_eV": 0.19, "r²SCAN_gap_with_the_coupling_eV": 0.17, "valence_top_at": "near k = (1, 0.17, 0)", "conduction_bottom_at": "near k = (0.04, 0, 0)", "valence_spin_splitting_meV": 13, "conduction_spin_splitting_meV": 67, "conduction_spin_splitting_coefficient_α_eV_Å": 1.8}, "structure": {"cell": {"a": 13.163, "b": 7.478, "c": 7.023}, "sites": [["Ag", "8b", 0.1513, 0.165, 0], ["Ge", "4a", 0, 0.3503, 0.4902], ["Te", "8b", 0.1616, 0.1884, 0.3897], ["Se", "4a", 0, 0.3504, 0.851]], "relaxed_in": "r²SCAN+rVV10", "starting_structure": "a calculated one from the Alexandria database"}, "ground_state": {"method": "r²SCAN+rVV10", "program": "dft", "energy_above_hull_meV_per_atom": 44, "magnetic_order": "none"}, "notes_on_the_results": {"notes": ["r²SCAN's gap with the coupling, 0.17 eV, is well under HSE06's with spin–orbit coupling, 0.53, which can make the spin splittings many times too large.", "Without the coupling, neither edge is a threefold level that lies clear of the other bands, so no split-off energy is given.", "Spins at the valence edge: the band's two branches lie 13 meV apart. The edge lies 0.140 Å⁻¹ from the zone-boundary point k = (1, 0, 0), where time reversal makes them meet, and 23 meV higher than the band there. That is more than the splitting, so the edge has been moved by something else, and no linear coefficient describes it. Close to that point the band's branches part by 2αk, with α of 0.17 eV Å along [1 0 0], 0.08 along [0 1 0], and next to nothing at right angles to both, which doesn't count as the edge's.", "Spins at the conduction edge: the band's two branches lie 67 meV apart. The edge lies 0.020 Å⁻¹ from Γ, where time reversal makes them meet, and 21 meV lower than the band there. Near Γ they part by 2αk, with a linear coefficient α of 1.77 eV Å along [1 0 0], 1.18 along [0 1 0], and next to nothing at right angles to both. The spins circle round the point at right angles to k, in Rashba's pattern. Their component along any one axis makes up at most 69% of their squared length, with each direction of k weighted by its splitting squared. By the same measure, Rashba's pattern makes up 96%."]}, "run_times": {"this_property": ["r²SCAN single point, 2 runs (12 atoms): 14 s (36 k-points) and 27 s (120 k-points) on 4 vCPUs (AMD EPYC).", "r²SCAN single point with band energies (12 atoms, 72 k-points, bands at 85 k-points): 16 s on 16 vCPUs (AMD EPYC).", "r²SCAN single point with band energies (12 atoms, 72 k-points, bands at 12 k-points): 22 s on 4 vCPUs (AMD EPYC).", "r²SCAN+SOC single point with band energies (12 atoms, 48 k-points, with a search for the band edges over many further k-points): 74 s on 16 vCPUs (AMD EPYC).", "Together these used 28 vCPU-minutes."]}}